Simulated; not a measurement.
{"formula": "Ca3In2Ga2", "space_group": "C2/m", "property": "Bader charges", "method": {"name": "r²SCAN, with Bader's analysis of the density", "program": "our DFT code", "known_error": "In our tests on over 100 crystals, our DFT code's and VASP's mean charges of an element differed by 0.01 e in the median, and by about 0.3 e at most, in perchlorates, where our DFT code's match a calculation with all the electrons."}, "notes": ["A Bader charge is not an oxidation state: in a salt it's usually smaller, and in an alloy it also counts how the atoms share the space.", "Our own script averages the atoms' charges, and gives any maximum of the density on a bond between two like atoms of a non-metal or metalloid to those atoms.", "Electrons between the atoms, as in an electride, count as an atom's unless the density has a maximum there."], "values": {"mean_charges_e": {"Ca": 1.37, "In": -1.17, "Ga": -0.88}, "mean_basin_volumes_Å3": {"Ca": 16.1, "In": 42.4, "Ga": 28.4}}, "structure": {"cell": {"a": 11.784, "b": 4.158, "c": 8.496, "beta": 114.11}, "sites": [["Ca", "2a", 0, 0, 0], ["Ca", "4i", 0.1932, 0, 0.6551], ["In", "4i", 0.4699, 0, 0.6617], ["Ga", "4i", 0.3044, 0, 0.063]], "relaxed_in": "r²SCAN", "starting_structure": "a calculated one from the Alexandria database"}, "ground_state": {"method": "r²SCAN", "program": "our DFT code", "energy_above_hull_meV_per_atom": 28, "magnetic_order": "none"}, "run_times": {"this_property": ["Our DFT code, r²SCAN single point with Bader charges (7 atoms, 480 k-points): 13 s on 16 vCPUs (AMD EPYC)."]}}